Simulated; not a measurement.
{"material": "amorphous Sn₆₅In₃₅ oxide", "family": "amorphous oxide semiconductors", "design": {"base": "In", "second": "Sn", "second_percent": 65, "third": null, "third_percent": 0, "fourth": null, "fourth_percent": 0}, "nominal_atomic_percent": {"In": 12.39, "O": 64.6, "Sn": 23.01}, "method": "One cell of this glass, which learned potentials quenched from the melt and DFT then relaxed. One cell's values scatter about the glass's. Springs kept the hot anions from pairing. So fast a quench leaves more disorder than a real glass has, and the composition may really crystallise or unmix. VASP then calculated the cells in r²SCAN+rVV10 at one k-point, without spin. A cell counts as relaxed if no force is over 0.15 eV/Å. A learned potential proposes how the ions follow a strain or a field, and directions in which it slides are pinned. That can leave one cell's modulus a fifth too high. The moduli are Voigt's averages, an upper bound. Neighbours are counted within 1.32 times the cation's usual distance to its three nearest anions, and their means are over the cations. The mean bond length averages each kind of bond's median. The formation energy is from the elements' crystals and molecules, whose runs had their own cutoff and k-meshes, with no correction. The electrons' responses are plain r²SCAN's. ε∞ is from our DFT code, by perturbation theory on a 3×3×3 mesh, with the cells as VASP had relaxed them. The ions' part of κ is VASP's, with Born charges from a finite field at one k-point. The spectrum is VASP's, of independent electrons on a 3×3×3 mesh, with the empty bands raised by HSE06's shift. Tauc's line is fitted where α is 30,000 to 200,000 per cm, and no gap is given where it ends well below the cells' lowest transitions. The index is at 633 nm, from our DFT code's ε∞, with that spectrum's dispersion.", "check_against_measurements": {"summary": "Against measurements on dense films and bulk glasses of oxides and oxynitrides, this method's mean error, and its root-mean-square error in a change, were: density 1% low and 5% (45 cases); Young's modulus 18% low and 21% (29 cases); index 1% high and 3% (34 cases); dielectric constant κ 3% low and 37% (76 cases); Tauc gap 13% low and 23% (31 cases, and 1 with no value). Over amorphous materials of all sorts, they were 1% high and 2% for 50 bond lengths, and 1% high and 13% for 53 coordination numbers. No formation energy or thermal conductivity was compared. Those cases had ε∞ from VASP's finite field at one k-point, so the index and κ with our DFT code's ε∞ haven't been compared with measurements.", "properties": {"density": {"bar": "met", "least_change_taken_as_resolved": "12%"}, "Young's modulus": {"bar": "missed, with an error in a change of 21% (23% among films), against a bar of 11% and 64% for predicting no change", "least_change_taken_as_resolved": "26%"}, "refractive index": {"bar": "missed, with an error in a change of 4.1% among films, against a bar of 3.5% and 19% for predicting no change", "least_change_taken_as_resolved": "7%"}, "dielectric constant κ": {"bar": "missed, with an error in a change of 37% (45% among films), against a bar of 15% and 90% for predicting no change", "least_change_taken_as_resolved": "57%"}, "mean bond length": {"bar": "missed, with an error in a change of 2.7% among films, against a bar of 2% and 22% for predicting no change", "least_change_taken_as_resolved": "4%"}, "mean coordination number": {"bar": "missed, with an error in a change of 13% (15% among films), against a bar of 10% and 69% for predicting no change", "least_change_taken_as_resolved": "17%"}}}, "atoms_in_the_cell": {"In": 12, "O": 64, "Sn": 23}, "density_g_per_cm3": 6.792, "youngs_modulus_gpa": 127.073, "mean_coordination": 5.914, "mean_bond_length_angstrom": 2.09, "formation_energy_ev_per_atom": -1.786, "static_dielectric_constant": 15.048, "refractive_index": 2.17, "bulk_modulus_gpa": 133.34, "shear_modulus_gpa": 47.374, "electronic_dielectric_constant": 4.436, "hse06_gap_between_levels_at_gamma_ev": 2.176, "failures": [], "structure_from_the_learned_potential": {"cubic_cell_side_angstrom": 10.827, "positions_angstrom": {"In": [[9.569, 3.634, 9.329], [9.949, 4.216, 2.605], [2.535, 3.088, 2.436], [7.07, 0.059, 5.123], [0.385, 0.727, 1.736], [1.401, 0.985, 9.048], [6.138, 8.368, 10.51], [3.794, 6.631, 1.231], [4.912, 2.845, 10.436], [9.618, 0.68, 7.012], [4.174, 10.553, 7.67], [9.664, 6.119, 6.028]], "O": [[0.656, 2.784, 9.69], [5.096, 6.356, 7.527], [3.549, 1.272, 6.336], [2.937, 1.043, 3.277], [2.226, 4.226, 7.879], [8.753, 1.839, 8.545], [6.761, 0.733, 2.226], [6.783, 4.992, 4.345], [8.621, 1.515, 5.462], [3.103, 3.622, 0.364], [3.058, 8.041, 3.106], [1.426, 2.689, 4.739], [3.793, 8.643, 10.801], [3.511, 1.152, 9.241], [1.757, 7.389, 0.917], [9.216, 0.766, 1.147], [5.384, 10.141, 9.512], [5.344, 6.274, 2.635], [0.544, 10.699, 3.612], [8.39, 5.821, 2.133], [1.998, 9.742, 8.426], [7.763, 4.792, 9.336], [8.444, 10.107, 3.734], [6.079, 0.829, 7.43], [10.233, 7.625, 7.427], [0.654, 7.792, 4.928], [6.048, 1.959, 4.784], [6.291, 3.783, 0.965], [7.669, 9.584, 6.543], [10.642, 10.008, 5.967], [3.608, 6.633, 5.134], [6.072, 7.785, 4.773], [2.212, 7.286, 7.73], [5.731, 6.389, 10.82], [4.227, 4.166, 5.803], [8.381, 2.886, 3.006], [8.78, 7.026, 10.688], [8.885, 7.43, 4.475], [4.751, 8.872, 6.67], [6.964, 3.49, 6.686], [3.06, 6.083, 9.941], [9.669, 4.338, 4.837], [6.724, 1.703, 10.355], [0.141, 5.391, 10.434], [1.678, 0.106, 0.2], [0.119, 8.308, 10.033], [7.178, 7.936, 8.696], [8.961, 3.741, 0.558], [9.207, 10.202, 8.624], [0.583, 2.798, 1.986], [6.863, 8.393, 1.922], [5.19, 10.316, 4.166], [0.779, 1.533, 7.034], [4.541, 3.173, 3.007], [10.164, 4.428, 7.441], [2.938, 5.176, 2.879], [5.051, 3.605, 8.448], [2.528, 9.709, 5.605], [4.394, 1.243, 1.105], [7.735, 9.749, 10.61], [7.678, 6.236, 6.754], [9.96, 8.762, 2.016], [1.416, 5.397, 5.631], [0.24, 6.009, 2.662]], "Sn": [[7.874, 3.298, 4.887], [7.45, 5.376, 0.411], [10.582, 7.062, 0.914], [3.718, 10.66, 10.789], [5.14, 2.498, 6.65], [10.111, 9.1, 4.112], [1.815, 4.455, 9.917], [6.567, 7.946, 6.755], [7.371, 0.357, 9.069], [1.897, 0.748, 5.001], [1.096, 8.692, 6.778], [2.088, 7.891, 9.762], [9.156, 8.246, 9.052], [4.177, 8.643, 4.677], [4.787, 4.913, 3.977], [3.249, 5.702, 6.916], [4.966, 1.194, 3.101], [7.218, 6.924, 3.358], [6.506, 5.009, 7.88], [1.824, 6.527, 3.879], [0.786, 3.594, 6.382], [7.708, 2.256, 1.225], [8.132, 9.946, 1.76]]}}, "structure_relaxed_by_dft": {"cubic_cell_side_angstrom": 10.786, "positions_angstrom": {"In": [[9.53, 3.619, 9.296], [9.916, 4.186, 2.594], [2.508, 3.082, 2.448], [7.025, 0.054, 5.119], [0.387, 0.711, 1.722], [1.367, 0.956, 9.005], [6.105, 8.331, 10.473], [3.79, 6.564, 1.209], [4.889, 2.835, 10.398], [9.578, 0.684, 6.978], [4.137, 10.519, 7.632], [9.635, 6.096, 6.017]], "O": [[0.643, 2.746, 9.648], [5.074, 6.339, 7.501], [3.523, 1.281, 6.295], [2.925, 1.026, 3.263], [2.2, 4.192, 7.834], [8.689, 1.854, 8.482], [6.731, 0.718, 2.206], [6.761, 4.973, 4.333], [8.589, 1.5, 5.419], [3.083, 3.608, 0.38], [3.042, 8.034, 3.083], [1.437, 2.71, 4.679], [3.779, 8.6, 10.749], [3.479, 1.165, 9.202], [1.772, 7.325, 0.919], [9.186, 0.756, 1.121], [5.362, 10.098, 9.468], [5.326, 6.264, 2.629], [0.535, 10.673, 3.608], [8.362, 5.788, 2.144], [1.991, 9.712, 8.396], [7.742, 4.787, 9.305], [8.389, 10.052, 3.73], [6.031, 0.842, 7.402], [10.2, 7.594, 7.424], [0.664, 7.779, 4.906], [6.013, 1.964, 4.761], [6.266, 3.767, 0.965], [7.623, 9.59, 6.607], [10.573, 9.962, 5.947], [3.598, 6.612, 5.119], [6.065, 7.781, 4.765], [2.208, 7.267, 7.696], [5.699, 6.348, 10.771], [4.196, 4.156, 5.779], [8.342, 2.867, 2.991], [8.757, 6.993, 10.665], [8.865, 7.403, 4.47], [4.733, 8.844, 6.653], [6.932, 3.488, 6.657], [3.054, 6.032, 9.862], [9.657, 4.297, 4.832], [6.695, 1.683, 10.304], [0.146, 5.353, 10.404], [1.668, 0.078, 0.198], [0.141, 8.277, 10.012], [7.16, 7.882, 8.68], [8.938, 3.721, 0.557], [9.257, 10.191, 8.631], [0.572, 2.778, 1.952], [6.845, 8.352, 1.903], [5.169, 10.271, 4.135], [0.786, 1.526, 6.964], [4.529, 3.169, 2.982], [10.125, 4.421, 7.425], [2.923, 5.156, 2.867], [5.024, 3.606, 8.421], [2.518, 9.681, 5.599], [4.376, 1.223, 1.099], [7.728, 9.693, 10.545], [7.652, 6.215, 6.722], [9.934, 8.733, 2.007], [1.394, 5.4, 5.607], [0.238, 5.981, 2.656]], "Sn": [[7.843, 3.28, 4.866], [7.424, 5.356, 0.421], [10.551, 7.021, 0.917], [3.696, 10.619, 10.733], [5.11, 2.501, 6.625], [10.073, 9.072, 4.096], [1.807, 4.41, 9.869], [6.538, 7.918, 6.75], [7.344, 0.35, 9.007], [1.885, 0.761, 4.987], [1.083, 8.665, 6.754], [2.092, 7.843, 9.722], [9.129, 8.238, 9.044], [4.157, 8.613, 4.661], [4.769, 4.898, 3.964], [3.232, 5.679, 6.901], [4.947, 1.195, 3.087], [7.199, 6.9, 3.361], [6.484, 4.998, 7.859], [1.82, 6.518, 3.853], [0.759, 3.591, 6.32], [7.683, 2.24, 1.209], [8.105, 9.909, 1.745]]}}, "run_times": ["r²SCAN response to a field in our DFT code, 4 runs (96 to 99 atoms): 30 to 32 s each on one H100."]}